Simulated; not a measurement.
{"formula": "Mg2TiTa2N6", "space_group": "C2/m", "property": "orbital make-up of the electronic states", "method": {"name": "r²SCAN, with Löwdin's projections of the states", "program": "our DFT code", "known_error": "In our tests on 61 crystals, our DFT code and VASP agreed within 0.05 eV on a centre and 1 point on a share nine times in ten, but another choice of orbitals often changes a share by 10 to 60% of itself, and typically moves a centre by 0.1 eV, or by 0.3 for an early metal's d and 0.7 for a metal's p."}, "notes": ["Our DFT code projects the states on free atoms' orbitals, made orthogonal by Löwdin's method, and our own script averages over energy, so counts and shares are approximate.", "A shell's centre is the mean energy of the middle 80% of its filled states, over all its element's atoms, and its marks are the means around their 10% and 90% points. Its count includes its share of the bonds, so a formally empty shell has one too.", "What a shell has below the lowest energy that is counted, as in the 2s bands of N, O and F, is left out, so its count can be short.", "Energies are from the valence-band top, and states are counted down to −12 eV. A shell may have gaps between its marks, so its centre is a mean and needn't be a level. Weight in a distant band can pull a mark far out, and the centre too.", "The shares of the highest filled and the lowest empty state are means over any states that are degenerate with them. Those within 0.3 eV can differ, since a flatter band nearby can outweigh that state.", "The rest of the states lies in shells that aren't named, such as most elements' outer s, or in no orbital, as between the atoms. Most metals' empty p shells aren't projected on, so their neighbours' counts and shares take in part of that weight.", "These states are calculated without spin–orbit coupling, which would split Ta 5d."], "structure": {"cell": {"a": 5.28, "b": 9.208, "c": 5.334, "beta": 108.17}, "sites": [["Mg", "4g", 0, 0.1656, 0], ["Ti", "2c", 0, 0, 0.5], ["Ta", "4h", 0, 0.3355, 0.5], ["N", "4i", 0.2496, 0, 0.2834], ["N", "8j", 0.2324, 0.1732, 0.7223]], "relaxed_in": "r²SCAN", "starting_structure": "a calculated one from the Alexandria database"}, "values": {"filled_shells": {"Ti 3d": {"electrons_per_atom": 2.2, "centre_eV": -3.33, "lower_mark_eV": -5.3, "upper_mark_eV": -1.5}, "Ta 5d": {"electrons_per_atom": 2.6, "centre_eV": -4.09, "lower_mark_eV": -5.8, "upper_mark_eV": -2.0}, "N 2p": {"electrons_per_atom": 4.3, "centre_eV": -2.91, "lower_mark_eV": -5.2, "upper_mark_eV": -0.9}}, "shares_within_0.3_eV_of_the_valence_band_top_percent": {"N 2p": 94, "Ta 5d": 2, "Ti 3d": 1, "the rest": 3}, "shares_within_0.3_eV_of_the_conduction_band_bottom_percent": {"Ta 5d": 37, "Ti 3d": 32, "N 2p": 23, "the rest": 9}, "shares_of_the_highest_filled_state_percent": {"N 2p": 97, "Ta 5d": 1, "the rest": 2}, "shares_of_the_lowest_empty_state_percent": {"Ta 5d": 42, "Ti 3d": 30, "N 2p": 20, "the rest": 9}}, "ground_state": {"method": "r²SCAN", "program": "our DFT code", "energy_above_hull_meV_per_atom": 79, "magnetic_order": "none"}, "notes_on_the_results": {"notes": ["The remaining notes are on the crystal's structure and ground state.", "At its size, the gap in r²SCAN is typically 20 to 40% too narrow, by our tests, and can be under half the real one."]}, "run_times": {"this_property": ["Our DFT code, r²SCAN single point with density of states (11 atoms, 180 k-points, 1,859-point k-mesh for the density of states): 22 s on 16 vCPUs (AMD EPYC)."]}}